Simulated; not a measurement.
{"material": "amorphous Al₃₀Mg₂₈Si₂₇Zr₁₅ oxynitride with 50% N", "nominal_atomic_percent": {"Al": 13.3, "Mg": 12.41, "N": 27.84, "O": 27.84, "Si": 11.97, "Zr": 6.65}, "how_its_cells_were_made": "The learned potential PET-MAD-S 1.6 cooled 6 melts of about 98 atoms (starting temperature 3500 to 4100 K) at 78 to 91 K/ps, with its pressure corrected to DFT's, to 45% of their starting temperature, and then to 300 K in a few ps. VASP, in r²SCAN+rVV10 without spin, then relaxed each glass's atoms and volume at 0 K. Springs kept the hot anions from pairing. So fast a quench leaves more disorder than a real glass has, and the composition may really crystallise or unmix.", "cell": "Number 5 of 6. One cell's values scatter about the glass's.", "atoms_in_the_cell": {"Al": 13, "Mg": 12, "N": 27, "O": 27, "Si": 12, "Zr": 6}, "structure": {"method": "A learned potential's quench, last relaxed in r²SCAN+rVV10 by our DFT code.", "cubic_cell_side_angstrom": 10.483, "positions_angstrom": {"Al": [[2.28, 8.85, 10.03], [0.78, 1.96, 6.2], [7.54, 10.46, 1.63], [2.52, 4.7, 5.42], [7.31, 5.99, 5.37], [5.47, 8.09, 9.81], [3.9, 1.82, 5.6], [4.74, 9.06, 1.69], [1.64, 3.95, 2.55], [6.5, 5.08, 0.61], [10.09, 0.29, 10.2], [3.78, 5.9, 8.27], [10.18, 2.72, 8.47]], "Mg": [[3.8, 8.59, 4.54], [7.17, 6.44, 8.49], [7.73, 0.68, 4.79], [3.36, 3.82, 0.36], [5.36, 0.53, 10.3], [10.0, 5.18, 6.69], [9.16, 7.9, 4.43], [9.29, 3.21, 4.62], [6.5, 8.89, 6.68], [0.59, 9.32, 1.83], [1.4, 7.32, 7.01], [7.99, 0.19, 8.32]], "N": [[5.13, 7.92, 3.1], [7.14, 1.76, 1.15], [6.39, 9.26, 0.71], [9.9, 6.78, 8.12], [5.2, 2.79, 2.9], [5.24, 2.89, 6.5], [7.21, 4.51, 2.23], [2.55, 2.36, 2.02], [0.17, 9.33, 3.8], [2.38, 9.32, 8.23], [10.15, 9.8, 8.57], [7.72, 8.48, 8.42], [6.37, 1.63, 8.96], [2.95, 4.88, 3.6], [7.15, 7.74, 5.12], [4.09, 0.36, 1.54], [2.38, 2.86, 5.89], [9.72, 8.78, 6.19], [2.4, 8.29, 2.77], [9.05, 1.78, 9.53], [4.11, 0.91, 7.26], [3.85, 8.12, 0.32], [6.93, 0.44, 6.56], [1.15, 1.62, 8.1], [8.03, 7.39, 2.61], [1.44, 0.01, 0.33], [9.17, 9.81, 0.98]], "O": [[8.8, 5.23, 4.93], [6.83, 5.24, 7.0], [1.28, 0.09, 6.18], [9.86, 1.11, 5.16], [0.21, 6.74, 3.55], [4.7, 5.17, 1.06], [5.0, 9.58, 8.86], [5.91, 5.02, 4.83], [3.87, 0.82, 4.19], [4.51, 8.89, 6.35], [5.17, 6.89, 8.48], [2.09, 7.94, 5.32], [3.71, 4.29, 8.98], [10.44, 3.9, 3.09], [9.94, 3.17, 6.67], [1.17, 7.71, 0.39], [7.23, 4.0, 9.92], [7.19, 9.89, 3.34], [9.43, 6.15, 0.67], [1.28, 5.54, 6.19], [0.44, 4.16, 9.04], [1.8, 4.98, 1.04], [3.3, 1.9, 10.01], [7.77, 2.33, 3.79], [2.25, 6.59, 8.69], [4.02, 5.27, 6.54], [6.71, 6.68, 10.41]], "Si": [[3.99, 1.6, 2.75], [9.33, 8.4, 7.83], [2.64, 1.08, 0.82], [5.87, 1.47, 7.35], [7.49, 2.38, 10.01], [3.95, 9.71, 7.62], [6.76, 8.19, 3.51], [5.49, 4.51, 6.35], [1.12, 10.39, 7.88], [1.25, 7.97, 3.94], [10.44, 10.01, 5.29], [6.91, 2.82, 2.5]], "Zr": [[8.24, 7.99, 0.59], [0.51, 5.99, 9.71], [9.16, 5.56, 2.59], [3.05, 2.61, 8.08], [2.84, 6.82, 1.56], [4.92, 4.83, 3.08]]}}, "density": {"method": "The volume that VASP's r²SCAN+rVV10 gave after the learned potential's quench.", "known_error": "It was 4% from the measured density (root mean square) in 45 oxide glasses and dense films.", "g_per_cm3": 3.37}, "thermal_conductivity": {"method": "Calculated by the harmonic theory of Allen and Feldman, in r²SCAN+rVV10 without spin, by our plane-wave PAW DFT code. That relaxed the cell's atoms again at its volume, to 0.003 eV/Å, and found its force constants by perturbation theory, at 500 eV and Γ. They were interpolated to 4×4×4 wavevectors, with the long-ranged forces of the Born charges. A mode's diffusivity sums its couplings to the others by the heat flux, and we gave that sum's delta function a Gaussian's standard deviation of 1.5 meV, which is four spacings of the lower half of the modes. The modes have Bose–Einstein statistics, and the structure is frozen at every temperature. Anharmonicity, the long free paths of sound waves, any electrons' heat and a film's interfaces are left out.", "known_error": "It usually reads low, and it failed its check on films. For about 55 bulk oxide glasses at room temperature, it gave a median 0.8 of the measured value, and 0.65 to 1.1 for eight in ten. About a quarter of those were measured as diffusivities, which we multiplied by our own heat capacities. For 19 oxide and nitride films the median was 0.8 too, but that range was 0.5 to 1.6, and it predicted the changes between one laboratory's films no better than assuming none. In–Zn and In–Ga–Zn oxides read 0.45 to 0.75, and no oxide of Hf or Zr could be checked. Other temperatures are nearly unchecked, and the cold values can be much lower still, as Si₃N₄'s was at 100 K.", "cautions": ["Some of these results are doubtful; see the notes after them."], "at_300_k_w_per_m_k": 1.14, "along_x_y_and_z_at_300_k_w_per_m_k": [1.11, 1.11, 1.2], "by_temperature_w_per_m_k": {"100 K": 0.476, "150 K": 0.725, "200 K": 0.909, "250 K": 1.04, "300 K": 1.14, "400 K": 1.26, "500 K": 1.33, "600 K": 1.38}, "notes_on_the_results": {"cautions": ["In this cell, some interpolated modes away from Γ are imaginary, and are left out.", "In this cell, halving or doubling the Gaussian changes the value at 100 K by 16%."]}}, "dielectric_response": {"method": "Perturbation theory in r²SCAN+rVV10 by our DFT code, on a shifted 2×2×2 mesh, with the ions' part from the harmonic modes at Γ. One soft mode can dominate that part in a cell.", "known_error": "These weren't themselves checked against measurements. In 356 oxide cells both constants were a median 2% above those of a method in VASP, whose static constant erred by about 25% against measured oxides. That one was 1.6 to 1.8 times too high for five of nine films with much La or Zr, and only 0.4 to 0.6 of the four highest measured constants, those of Nb₂O₅, SrTa₂O₆, LaLuO₃ and a bismuth borate.", "electronic_dielectric_constant": 3.8, "static_dielectric_constant": 12.2, "mean_born_charges_e": {"Al": 2.68, "Mg": 2.06, "N": -2.47, "O": -2.11, "Si": 3.1, "Zr": 4.49}}, "run_times": ["r²SCAN+rVV10 relaxation, perturbation theory with a field and Allen–Feldman sums in our DFT code (97 atoms): 386 s on 16 vCPUs (AMD EPYC)."]}